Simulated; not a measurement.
{"property": "capture of carriers at a defect's level", "host": "α-Al₂O₃", "formula": "Al2O3", "space_group": "R-3c", "defect": "Ge on a site of Al next to Zr on a site of Al", "symbol": "Ge_Al–Zr_Al", "level": "(0/-1)", "series": ["Capture at the levels of Ge_Al–Zr_Al in α-Al₂O₃", "Capture at the (0/-1) level of Ge_Al in α-Al₂O₃, alone and with a neighbouring defect", "Capture at the (0/-1) level of Zr_Al in α-Al₂O₃, alone and with a neighbouring defect"], "method": "Every value is calculated by DFT, and not measured, in our plane-wave PAW DFT code. Each is under its method's name: the screened hybrid HSE06; DD-r²SCAN, which is r²SCAN with a share of 1/ε∞ = 0.322 of unscreened exact exchange; the middle-range hybrid HISS; or plain r²SCAN, whose gap is too narrow. The cell has 190 sites, on r²SCAN's lattice, with one mean-value k-point and smooth cutoffs centred on 510 eV (HSE06 and HISS) and 540 eV (DD-r²SCAN and r²SCAN). Each charge's start came from a search of many sites, shapes and spins in r²SCAN and HSE06, on an earlier build. HSE06 relaxed those starts. To find two states that a downhill path joins, one charge's structure is then given the other charge and relaxed. Each method relaxed both states at those spins, and followed each along the line through the minima, with closed shells kept unpolarised. Lower electronic states were searched for at both minima's structures, and not at the other points. The points take a looser SCF tolerance than the default, which moved a test's energy by under 0.2 meV. Where the carrier leaves its orbital on the defect, the difference of the two curves is extended as a straight line. Levels have Kumagai and Oba's correction (Phys. Rev. B 89, 195205), and count from that method's own band edges. The ions beyond the cell are added, as a second vibration that a point charge displaces, to the relaxation energies, Huang–Rhys factors, light, barriers and cross-sections. Cross-sections follow Alkauskas, Yan and Van de Walle (Phys. Rev. B 90, 075202), on each method's anharmonic curves. All take HSE06's electron–phonon coupling with the bands within 26 meV of the edge, uncorrected for the cell's charge, and a point charge's Sommerfeld factor at HSE06's harmonic mean mass. That analysis is by our own code. There is no spin–orbit coupling, dispersion term, vibrational entropy or narrowing of the gap by vibrations.", "lab_check": {"result": "This kind missed most of the marks that were set before it was compared with measurements. Only its levels passed. The figures are HSE06's, mostly for Si, Ge and GaN, and no gate oxide or silicon nitride was checked.", "levels": "Passed in HSE06 and DD-r²SCAN, and missed in the other two. 55 of 57 were found, and missed by 0.13 eV on average (10% of the gap), and by up to 0.67. DD-r²SCAN's missed by 0.13, HISS's by 0.18 and r²SCAN's by 0.28. Differences within a host missed by 0.14 eV, which is 90% of their mean size, though those over 0.2 eV had the right sign in 93% of pairs. The only three in oxides (Ga₂O₃ and ZnO) were all about 0.4 eV too shallow (34 to 71% of their depth). HSE06's gaps of GaN and AlN are 8% too narrow, and the other hybrids' 5 to 16% too wide. Oxides' gaps may be further off.", "relaxation_energies": "Missed. 20 were too large by 0.17 eV on average (53% of the measured mean), as an offset and not a factor, and the other hybrids' were larger still. In GaN about 0.07 eV of that comes from how the measured ones are defined. Changes within a host were good to 28%, and those over 0.1 eV had the right sign in 96% of pairs. Ten phonon energies were 37% too low, largely as they leave out the ions beyond the cell.", "light": "Missed. All 16 energies were too low, by 0.45 eV on average (17%; DD-r²SCAN's missed by 12% and HISS's by 11%) and by up to 1.3 in ZnO, though changes over 0.2 eV within a host all had the right sign. Ten widths in GaN were within 11% on average, but their order was unreliable.", "cross_sections": "Missed badly. 30 of 44 got a value. The 16 that release under three times their relaxation energy were off by a median factor of 10, and by up to 10⁵. The other 14 were off by a median factor of about 6,000, and by up to 10¹⁰ or more, nearly all too low, as were all 7 at attractive centres.", "barriers": "Missed. The cross-sections' own had a value for only 11, which missed by 0.02 eV on average, or as much as their size. Of the 16 classical barriers on the curves, 8 were under 0.1 eV, and the rest were 0.12 to 2.3 eV. So a high barrier or a small cross-section here doesn't show that the real capture is slow."}, "known_error": "A random sample, of 69 levels of 25 defects, was repeated in HSE06 in a cell about twice as large, at one k-point. In gaps over 2 eV the levels moved by 0.3% of the gap on average, the relaxation energies by 1.5% of their mean and the barriers by 5% of theirs. In narrower gaps those were 1.3%, 7% and 27%, the last mostly in a few cases. Cross-sections typically moved under twofold, but at worst by over 10⁵ (in Ge). By the later, fuller set of those repeats, about one in nine distances between the minima, and one in seven Huang–Rhys factors, moved by 10% or more. Searching 26 crossings in all coordinates changed their barriers by about 20% of their mean, and lowered 5 by over 0.1 eV. In a small cell, VASP's HSE06 repeated 172 sums of the two relaxation energies to 0.3% of their mean in the wider gaps, and to 0.5% in the narrower. In one more it ended in another electronic state, and was 55% higher. A barrier that rests on an extended curve is rough. Searching 61 defects again, with three times the random moves, found a lower state at 7 of their 183 stable charges (4%).", "definitions": "Q is the mass-weighted distance along the straight line from the higher charge's minimum (x = 0) to the lower's (x = 1). A charge's relaxation energy is its energy at the other's structure above its own minimum. Its phonon energy is from the cell's curvature along Q about that minimum, and its Huang–Rhys factor counts the phonons in its relaxation. A barrier on the curves is the least classical energy at which the two states meet, with the carrier at its band's edge. Tunnelling or a crossing off the line can make a real activation energy far lower, and a repulsive centre's field adds to it. Marcus's is (released − λ)²/4λ, for the mean relaxation energy λ, where the two are within twofold. A capture is inverted if it releases more than the final charge's relaxation energy. Light's energies are vertical ones, between the level and that band's edge. They're given where they lie in the gap and both charges keep the carrier on the defect, and don't show that it glows. A width is at half height, for a Gaussian. It takes one vibration along the line for all those in the cell, and so is narrower than they would give wherever soft and stiff ones both take part. A cross-section is for direct capture by many phonons alone, into one final structure, and is the coefficient over √(3kT/m), with the density-of-states mass. It leaves out capture through excited or hydrogen-like states, other vibrations, Auger capture and light, so a real one can be far larger. The carrier is taken to be in its band, though many oxides trap holes by themselves. A host's atom between the sites, with an empty site beside it, has sometimes just swung aside by about 1 Å, with its bonds whole. A small v is a vacancy.", "notes_with_values_in_HSE06_unless_they_name_another_method": ["Some of these results are doubtful; see the notes after them."], "band_gap_eV": {"HSE06": 8.11, "DD-r²SCAN": 10.15, "HISS": 9.45, "r²SCAN": 7.15}, "level_above_valence_band_eV": {"HSE06": 6.71, "DD-r²SCAN": 7.83, "HISS": 7.48, "r²SCAN": 5.85}, "distance_between_the_minima_u½Å": {"HSE06": 3.03, "DD-r²SCAN": 3.04, "HISS": 3.05, "r²SCAN": 2.98}, "longest_move_of_an_atom_Å": {"HSE06": 0.25, "DD-r²SCAN": 0.26, "HISS": 0.26, "r²SCAN": 0.25}, "part_of_each_relaxation_energy_from_ions_beyond_the_cell_eV": 0.39, "states": [{"charge": 0, "net_spin_μB": 0, "structure_in_HSE06": "One Ge lies on a 6-fold site of Al, with 3 O at 1.86 Å. One Zr lies 0.33 Å from a 6-fold site of Al, with 6 O at 2.04 to 2.14 Å and 1 Ge at 2.55 Å. Those two atoms are 2.55 Å apart.", "relaxation_energy_eV": {"HSE06": 1.67, "DD-r²SCAN": 1.88, "HISS": 1.88, "r²SCAN": 1.6}, "phonon_energy_meV": {"HSE06": 38, "DD-r²SCAN": 41, "HISS": 41, "r²SCAN": 37}, "Huang_Rhys_factor": {"HSE06": 37.0, "DD-r²SCAN": 40.0, "HISS": 40.0, "r²SCAN": 36.0}}, {"charge": -1, "net_spin_μB": 1, "structure_in_HSE06": "One Ge lies 0.46 Å from a 6-fold site of Al, with 3 O at 2.00 Å. One Zr lies 0.43 Å from a 6-fold site of Al, with 6 O at 2.01 to 2.18 Å. Those two atoms are 2.68 Å apart.", "relaxation_energy_eV": {"HSE06": 1.36, "DD-r²SCAN": 1.34, "HISS": 1.28, "r²SCAN": 1.47}, "phonon_energy_meV": {"HSE06": 38, "DD-r²SCAN": 41, "HISS": 41, "r²SCAN": 38}, "Huang_Rhys_factor": {"HSE06": 29.0, "DD-r²SCAN": 27.0, "HISS": 25.0, "r²SCAN": 32.0}}], "electron_capture": {"reaction": "Ge_Al–Zr_Al(0) + e⁻ → Ge_Al–Zr_Al(-1)", "centre": "neutral", "energy_released_eV": {"HSE06": 1.41, "DD-r²SCAN": 2.32, "HISS": 1.97, "r²SCAN": 1.3}, "barrier_rests_on_an_extended_curve_in": "HSE06, DD-r²SCAN, HISS and r²SCAN", "barrier_on_the_curves_eV": {"HSE06": 0.02, "DD-r²SCAN": 0.01, "HISS": 0.0, "r²SCAN": 0.03}, "Marcus's_barrier_eV": {"HSE06": 0.0, "DD-r²SCAN": 0.08, "HISS": 0.02, "r²SCAN": 0.01}, "emitted_light_eV": {"DD-r²SCAN": 0.97, "HISS": 0.69}, "absorbed_light_that_frees_the_carrier_eV": {"HSE06": 3.08, "DD-r²SCAN": 4.2, "HISS": 3.85, "r²SCAN": 2.9}, "direct_multiphonon_cross_section_at_300_K_cm²": {"HSE06": 2.3e-14, "DD-r²SCAN": 3.6e-14, "HISS": 4.6e-14, "r²SCAN": 1.8e-14}, "its_range_among_the_hybrids_in_decades": 0.3, "in_HSE06": {"coupling_eV_per_u½Å": 0.073, "coupling_taken_at": "Ge_Al–Zr_Al(-1)", "Sommerfeld_factor_at_300_K": 1.0, "coefficient_at_300_K_cm³_per_s": 4.4e-07, "cross_section_cm²": {"150 K": 3.3e-14, "450 K": 1.9e-14}, "its_activation_energy_near_300_K_eV": -0.01}}, "hole_capture": {"reaction": "Ge_Al–Zr_Al(-1) + h⁺ → Ge_Al–Zr_Al(0)", "centre": "attractive", "energy_released_eV": {"HSE06": 6.71, "DD-r²SCAN": 7.83, "HISS": 7.48, "r²SCAN": 5.85}, "barrier_on_the_curves_eV": {"HSE06": "over 2.5", "DD-r²SCAN": "over 2.5", "HISS": "over 2.5", "r²SCAN": "over 2.5"}, "Marcus's_barrier_eV": {"HSE06": "over 2.5", "DD-r²SCAN": "over 2.5", "HISS": "over 2.5", "r²SCAN": "over 2.5"}, "emitted_light_eV": {"HSE06": 5.04, "DD-r²SCAN": 5.95, "HISS": 5.6, "r²SCAN": 4.25}, "its_width_at_0_K_eV": {"HSE06": 0.64, "DD-r²SCAN": 0.67, "HISS": 0.66, "r²SCAN": 0.63}, "absorbed_light_that_frees_the_carrier_eV": {"HSE06": 8.07, "DD-r²SCAN": 9.17, "HISS": 8.76}, "doubts_on_the_cross_section": "In HSE06 the capture releases over three times its relaxation energy, where one vibration gives far too little, and other routes usually take over. An attractive centre often captures much faster through its hydrogen-like states.", "direct_multiphonon_cross_section_at_300_K_cm²": {"HSE06": "under 1e-24", "DD-r²SCAN": "under 1e-24", "HISS": "under 1e-24", "r²SCAN": "under 1e-24"}, "in_HSE06": {"coupling_eV_per_u½Å": 0.0095, "coupling_taken_at": "Ge_Al–Zr_Al(-1)", "Sommerfeld_factor_at_300_K": 15.0}}, "agreement_between_methods": {"the_level_lies": {"in the gap's upper half": "HSE06, DD-r²SCAN, HISS and r²SCAN"}, "the_lower_barrier_on_the_curves_is": {"the electron's": "HSE06, DD-r²SCAN, HISS and r²SCAN"}, "the_electron's_capture_is": {"inverted": "HSE06, DD-r²SCAN and HISS", "not inverted": "r²SCAN"}, "the_hole's_capture_is": {"inverted": "HSE06, DD-r²SCAN, HISS and r²SCAN"}, "range_of_λ_among_the_hybrids_as_percent_of_its_mean": 6}, "atoms_in_HSE06": {"orbital_that_takes_the_carrier": "By Löwdin's projections at x = 0.5 and one k-point, which can make like atoms differ, it has 40% on Ge1 (mostly p), 23% on Zr1 (mostly d), 7% on O1 (mostly p), 7% on O2 (mostly p) and 7% on O3 (mostly p), and 1% on the half of the atoms that is furthest from the defect.", "bonds_and_near_distances_that_change_most_Å_from_0_to_-1": ["O1–Al1 2.076 → 1.918", "O3–Al3 2.076 → 1.918", "Al2–O2 2.076 → 1.918", "O1–Ge1 1.858 → 2.004", "O3–Ge1 1.858 → 2.003", "O2–Ge1 1.858 → 2.003"], "columns": "atom | place at x = 0, in Å from the defect's middle | move to x = 1, in Å | moments at x = 0 and 1, in μB | Bader charges likewise", "nearest_atoms": ["Ge1 | 0.00 0.00 -1.27 | 0.00 0.00 -0.23 | 0.00 0.37 | 1.52 0.99", "Zr1 | 0.00 0.00 1.27 | 0.00 0.00 -0.09 | 0.00 0.19 | 2.56 2.49", "O1 | -0.76 -1.55 -1.97 | -0.11 -0.22 0.08 | 0.00 0.06 | -1.59 -1.65", "O2 | -0.96 1.43 -1.97 | -0.13 0.20 0.08 | 0.00 0.06 | -1.59 -1.65", "O3 | 1.72 0.12 -1.97 | 0.24 0.01 0.08 | 0.00 0.06 | -1.59 -1.65", "O4 | 0.90 -1.62 0.41 | 0.01 0.01 -0.03 | 0.00 0.01 | -1.58 -1.58", "O5 | 0.95 1.58 0.41 | -0.01 0.00 -0.03 | 0.00 0.01 | -1.58 -1.58", "O6 | -1.85 0.03 0.41 | 0.00 -0.01 -0.03 | 0.00 0.01 | -1.58 -1.58", "O7 | 1.76 -0.14 2.47 | 0.00 0.00 -0.01 | 0.00 0.01 | -1.64 -1.66", "O8 | -0.76 1.60 2.47 | 0.00 0.00 -0.01 | 0.00 0.01 | -1.64 -1.66", "O9 | -1.01 -1.46 2.47 | 0.00 0.00 -0.01 | 0.00 0.01 | -1.64 -1.66", "Al1 | 0.02 -2.84 -0.55 | -0.03 0.01 -0.01 | 0.00 0.01 | 2.59 2.59", "Al2 | -2.48 1.40 -0.55 | 0.02 0.02 -0.01 | 0.00 0.01 | 2.59 2.59", "Al3 | 2.45 1.44 -0.55 | 0.01 -0.03 -0.01 | 0.00 0.01 | 2.59 2.59"]}, "curves_in_HSE06": {"columns": "x | Q in u½Å | the cell's energy in eV above its own minimum, of Ge_Al–Zr_Al(0) | of Ge_Al–Zr_Al(-1). Brackets mark a point that the curve leaves out, as one charge's electrons are changing their state there or before it, and a dash one that wasn't obtained.", "points": ["-1.18 | -3.56 | 2.611 | (3.864)", "-0.88 | -2.66 | 1.410 | (2.619)", "-0.59 | -1.78 | 0.614 | (1.766)", "-0.31 | -0.93 | 0.160 | (1.238)", "0.00 | 0.00 | 0.000 | (0.969)", "0.25 | 0.76 | 0.096 | 0.823", "0.50 | 1.51 | 0.362 | 0.393", "0.75 | 2.27 | 0.762 | 0.101", "1.00 | 3.03 | 1.274 | 0.000", "1.30 | 3.92 | 2.016 | 0.142", "1.61 | 4.86 | 2.983 | 0.604", "1.92 | 5.81 | 4.187 | 1.409", "2.24 | 6.78 | 5.700 | 2.605"]}, "host_crystal": {"primitive_cell_Å": ["-4.7596 0.0000 0.0000", "2.3798 -4.1219 0.0000", "-2.3798 1.3740 4.3321"], "supercell_matrix": [[-2, -3, -1], [0, 2, -1], [3, 0, -1]], "nearest_image_Å": 12.7, "means_over_directions_in_r²SCAN": {"optical_permittivity": 3.1, "static_permittivity": 10.1, "mean_longitudinal_optical_phonon_meV": 108}, "masses_of_one_band_and_valley_in_HSE06": {"electron": {"density_of_states": 0.38, "harmonic_mean": 0.38}, "hole": {"density_of_states": 2.1, "harmonic_mean": 0.9}}}, "notes_on_the_results": {"notes_with_values_in_HSE06_unless_they_name_another_method": ["In HSE06, DD-r²SCAN, HISS and r²SCAN the carrier changes its orbital on the defect between the minima. The curves keep to one orbital, so barriers beyond that change are less sure."]}, "run_times": ["HSE06 relaxation and search for lower electronic states in our DFT code, 3 runs (190 atoms): 20 to 25 s each on one H100.", "HSE06 in our DFT code: both charges' relaxations, the points of both curves, and the searches for lower electronic states (190 atoms): 235 s on one H100.", "HSE06 relaxation of the perfect supercell, and band edges in the primitive cell, in our DFT code (190 atoms): 22 s on one H200.", "HSE06 electron–phonon couplings with the band edges in our DFT code (190 atoms): 121 s on one H100.", "DD-r²SCAN in our DFT code: both charges' relaxations, the points of both curves, and the searches for lower electronic states (190 atoms): 259 s on one H100.", "DD-r²SCAN relaxation of the perfect supercell, and band edges in the primitive cell, in our DFT code (190 atoms): 14 s on one H200.", "HISS in our DFT code: both charges' relaxations, the points of both curves, and the searches for lower electronic states (190 atoms): 263 s on one H100.", "HISS relaxation of the perfect supercell, and band edges in the primitive cell, in our DFT code (190 atoms): 28 s on one H200.", "r²SCAN in our DFT code: both charges' relaxations, the points of both curves, and the searches for lower electronic states (190 atoms): 1,084 s on 32 vCPUs (Intel Xeon 6975P-C).", "r²SCAN relaxation of the perfect supercell, and band edges in the primitive cell, in our DFT code (190 atoms): 12 s on 32 vCPUs (AMD EPYC)."]}